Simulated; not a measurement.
{"formula": "Sr2Ni2Au", "space_group": "Immm", "property": "magnetic moments under pressure", "method": {"name": "r²SCAN, from cells of slightly less and more volume with the shape and atoms relaxed, at 0 K", "program": "dft", "known_error": "In our tests of r²SCAN on three strongly magnetic metals, the net moment's fall with pressure was within 12% of the measured one in two of them, but three times too small in YFe₂, and in 29 crystals whose d ln m/d ln V was 1 or more, another meta-GGA found no magnetic order in half, and typically differed by a factor of two in the rest."}, "notes": ["The values leave out spin–orbit coupling."], "caution": "The crystal's structure or ground state is in some doubt; see the notes after the results.", "values": {"log_moment_slope_with_log_volume": null, "hydrostatic_bulk_modulus_GPa": 61.2}, "structure": {"cell": {"a": 4.492, "b": 5.276, "c": 9.161}, "sites": [["Sr", "4i", 0, 0, 0.3027], ["Ni", "4g", 0, 0.2627, 0], ["Au", "2b", 0, 0.5, 0.5]], "relaxed_in": "r²SCAN", "starting_structure": "a guess, made by putting other elements into a known structure and scaling its cell"}, "ground_state": {"method": "r²SCAN", "program": "dft", "energy_above_hull_meV_per_atom": 142, "magnetic_order": "ferromagnetic", "kind_of_order_is_decided_in_this_method": false}, "notes_on_the_results": {"notes": ["With 2% less and more volume (steps of 0.02 in ln V), and the shape and atoms relaxed, in the same magnetic order, the pressure changes by +1.29 and −1.16 GPa, which is a bulk modulus of 61.2 GPa. Each 1% of volume changes a by 0.27%, b by 0.21% and c by 0.52%.", "The moments are too weak for a slope, at 0.033 μB per atom. From the squeezed cell to the stretched one, the integral of the spin density's size is 0.025, 0.033 and 0.039 μB per atom.", "The remaining notes are on the crystal's structure and ground state.", "The magnetic order is undecided, since the lowest states are too close to rank with confidence. DFT often gives a metal weak moments that the real one lacks, so this one's may not be real."]}, "run_times": {"this_property": ["r²SCAN relaxation in a fixed cell, 6 runs (5 atoms, 784 k-points, spin-polarised): from 13 s (1 step) to 33 s (3 steps) on 16 vCPUs, summing to 2.3 min."]}}